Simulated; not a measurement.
{"formula": "ZnSnP2", "space_group": "I-42d", "property": "the optical frequencies, with the atoms that move in each", "method": {"name": "lattice dynamics at Γ, starting from the crystal as relaxed in optB86b-vdW", "program": "VASP 6.6.1", "run_in": "optB86b-vdW", "as_run": ["VASP calculated the vibrations at Γ from displacements in optB86b-vdW, for the relaxed crystal."], "in_general": "The harmonic frequencies at the zone centre of the primitive cell are calculated in the ground state's own method and magnetic order, for a metal or an insulator. They leave out the longitudinal shift, anharmonicity and the rest of the zone, so they can't show that a crystal is stable. Against 15 or more crystals' measurements, r²SCAN's and HSE06's highest frequency was typically 2 or 3% off, more if soft. Our DFT code gives the force constants, or VASP the forces on displaced atoms, from which our own scripts take them. The scripts impose the crystal's symmetry and the acoustic sum rule, and find the modes."}, "notes": ["VASP calculated the vibrations at Γ from displacements in optB86b-vdW, for the relaxed crystal."], "values": {"lowest_optical_vibration_at_Γ_in_cm⁻¹": 77, "highest_vibration_at_Γ_without_the_longitudinal_shift_in_cm⁻¹": 345}, "structure": {"cell": {"a": 5.663, "c": 11.364}, "sites": [["Zn", "4a", 0, 0, 0], ["Sn", "4b", 0, 0, 0.5], ["P", "8d", 0.2265, 0.25, 0.125]], "relaxed_in": "optB86b-vdW", "starting_structure": "a calculated one from the Materials Project"}, "notes_on_the_results": {"notes": ["Optical vibrations at Γ in cm⁻¹, each with the element that has the largest share of its kinetic energy: 77 (×2, 46% Sn), 94 (51% Zn), 98 (48% Sn), 109 (×2, 45% Zn), 170 (×2, 67% Zn), 197 (54% Zn), 293 (100% P), 295 (100% P), 308 (×2, 77% P), 310 (74% P), 317 (×2, 81% P), 323 (×2, 85% P), 324 (100% P), 343 (88% P), 345 (88% P). In a polar crystal these are the transverse frequencies.", "Each element's frequency in cm⁻¹, if one of its atoms moved in every primitive cell, all in step, with the other atoms held, as a root mean square over sites and directions: Zn 164, Sn 157 and P 296. The root mean square of all the frequencies at Γ, with the three acoustic ones as zero, is 238 cm⁻¹."]}, "run_times": {"this_calculation": ["VASP, optB86b-vdW forces in one displaced cell for Γ phonons, 7 runs (8 atoms, 200 k-points): 87 s to 4.1 min each on 16 vCPUs, summing to 21 min."]}}